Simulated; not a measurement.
{"series": "A radical breaks one of a surface atom's bonds (the etchant: CF₃; the surface: α-cristobalite SiO₂(101) with 4.9 F per nm²; the site: 1; the atom's end groups at first: F; the atom that the radical attacks: the reacting one; the kind of bond: one to the solid; the earlier steps' gas: HF)", "what_changes": "the number of earlier steps on that atom", "about": "These values are gathered from the members' own records, and the series may have further members that aren't given here. A pair of members is compared in the methods that have both. The methods disagree on it if two put it in opposite orders, each by more than any stated margin, and it's otherwise too close to tell if one is within that margin. Signs are counted likewise. A percentage is null where the mean size is within the margin. Agreement between methods doesn't show that they're right.", "quantities": [{"quantity": "the barrier from the lowest earlier minimum on the surface to the saddle, in eV", "methods_and_checks": ["Plane-wave PAW DFT on slabs in VASP 6.6.1, with no zero-point terms. A learned potential proposed the structures, r²SCAN+rVV10 converged them, and any other method is a single point on those. For five abstractions of H from silanes and germane by H or Br atoms in the gas, whose measured activation energies are 0.03 to 0.22 eV, r²SCAN+rVV10 and HSE06-D3(BJ) gave no barrier, and CCSD(T) on r²SCAN+rVV10's paths was 67% too low, so all missed our mark. The highest step of one atom's removal didn't predict the measured activation energies of eight whole etches of Si and SiO₂, and missed our mark. Three of those, all by halogens or their atoms, had a stage for which no path to a stable product was found, and the other five were off by 0.8 eV on average (about 80%). These checks, and any counts of repeated searches, are from calculations in our DFT code, another code. The quickest 26 of 28 steps that were searched afresh in both codes had the same sort of outcome, though in one a search found only a part of the path. Their r²SCAN+rVV10 barriers and other energies differed by a mean 0.018 eV (under 2%), and by at most 0.05 eV but for two reaction energies (0.13 and 0.28 eV), whose searches probably found different products. The other 2 weren't compared. RPBE has no dispersion term, so can put a state that dispersion binds, as it does a large adsorbed molecule, far too high. The methods' agreement is therefore also counted without it. A value “on a cluster” is a hybrid's on the slab, corrected to the named method on a cluster that is cut from it, and so isn't independent of that hybrid's."], "members": [{"member": "0, (*O)₃SiF, bond to *O (a back bond)", "note": "Its own record lists a doubt.", "r²SCAN+rVV10": 2.57, "HSE06-D3(BJ)": 2.74, "rev-vdW-DF2": 2.3, "RPBE": 2.44, "ωB97M-V on a cluster": 2.7}, {"member": "1, (*O)₂SiF₂, bond to *O (a back bond)", "note": "Its own record lists a doubt.", "r²SCAN+rVV10": 2.64, "HSE06-D3(BJ)": 2.78, "rev-vdW-DF2": 2.32, "RPBE": 2.36, "ωB97M-V on a cluster": 2.75}, {"member": "2, (*O)SiF₃, bond to *O (a back bond)", "note": "Its own record lists a doubt.", "r²SCAN+rVV10": 2.54, "HSE06-D3(BJ)": 2.73, "rev-vdW-DF2": 2.17, "RPBE": 2.22, "ωB97M-V on a cluster": 2.66}], "agreement": {"margin": 0.03, "all methods but RPBE and ωB97M-V on a cluster": {"on_each_member's_sign": {"agree": 3, "disagree": 0}, "on_each_pair's_order": {"agree": 1, "disagree": 0, "too_close_to_tell": 2}}, "all methods": {"on_each_member's_sign": {"agree": 3, "disagree": 0}, "on_each_pair's_order": {"agree": 1, "disagree": 1, "too_close_to_tell": 1}}, "HSE06-D3(BJ) against r²SCAN+rVV10": {"on_each_member's_sign": {"agree": 3, "disagree": 0}, "on_each_pair's_order": {"agree": 2, "disagree": 0, "too_close_to_tell": 1}, "mean_difference": 0.167, "mean_absolute_difference_as_percent_of_the_mean_size": 6.5, "mean_absolute_difference_in_changes_between_members_as_percent_of_their_mean_size": 50.0}, "rev-vdW-DF2 against r²SCAN+rVV10": {"on_each_member's_sign": {"agree": 3, "disagree": 0}, "on_each_pair's_order": {"agree": 1, "disagree": 0, "too_close_to_tell": 2}, "mean_difference": -0.32, "mean_absolute_difference_as_percent_of_the_mean_size": 12.4, "mean_absolute_difference_in_changes_between_members_as_percent_of_their_mean_size": 100.0}, "RPBE against r²SCAN+rVV10": {"on_each_member's_sign": {"agree": 3, "disagree": 0}, "on_each_pair's_order": {"agree": 1, "disagree": 1, "too_close_to_tell": 1}, "mean_difference": -0.243, "mean_absolute_difference_as_percent_of_the_mean_size": 9.4, "mean_absolute_difference_in_changes_between_members_as_percent_of_their_mean_size": 190.0}, "ωB97M-V on a cluster against r²SCAN+rVV10": {"on_each_member's_sign": {"agree": 3, "disagree": 0}, "on_each_pair's_order": {"agree": 2, "disagree": 0, "too_close_to_tell": 1}, "mean_difference": 0.12, "mean_absolute_difference_as_percent_of_the_mean_size": 4.6, "mean_absolute_difference_in_changes_between_members_as_percent_of_their_mean_size": 20.0}}}, {"quantity": "the largest rise on the whole way from the reactants to the products, any desorption included, in eV", "methods_and_checks": ["Plane-wave PAW DFT on slabs in VASP 6.6.1, with no zero-point terms. A learned potential proposed the structures, r²SCAN+rVV10 converged them, and any other method is a single point on those. For five abstractions of H from silanes and germane by H or Br atoms in the gas, whose measured activation energies are 0.03 to 0.22 eV, r²SCAN+rVV10 and HSE06-D3(BJ) gave no barrier, and CCSD(T) on r²SCAN+rVV10's paths was 67% too low, so all missed our mark. The highest step of one atom's removal didn't predict the measured activation energies of eight whole etches of Si and SiO₂, and missed our mark. Three of those, all by halogens or their atoms, had a stage for which no path to a stable product was found, and the other five were off by 0.8 eV on average (about 80%). These checks, and any counts of repeated searches, are from calculations in our DFT code, another code. The quickest 26 of 28 steps that were searched afresh in both codes had the same sort of outcome, though in one a search found only a part of the path. Their r²SCAN+rVV10 barriers and other energies differed by a mean 0.018 eV (under 2%), and by at most 0.05 eV but for two reaction energies (0.13 and 0.28 eV), whose searches probably found different products. The other 2 weren't compared. RPBE has no dispersion term, so can put a state that dispersion binds, as it does a large adsorbed molecule, far too high. The methods' agreement is therefore also counted without it. A value “on a cluster” is a hybrid's on the slab, corrected to the named method on a cluster that is cut from it, and so isn't independent of that hybrid's."], "members": [{"member": "0, (*O)₃SiF, bond to *O (a back bond)", "note": "Its own record lists a doubt.", "r²SCAN+rVV10": 2.57, "HSE06-D3(BJ)": 2.74, "rev-vdW-DF2": 2.3, "RPBE": 2.62, "ωB97M-V on a cluster": 2.7}, {"member": "1, (*O)₂SiF₂, bond to *O (a back bond)", "note": "Its own record lists a doubt.", "r²SCAN+rVV10": 2.64, "HSE06-D3(BJ)": 2.78, "rev-vdW-DF2": 2.32, "RPBE": 2.49, "ωB97M-V on a cluster": 2.75}, {"member": "2, (*O)SiF₃, bond to *O (a back bond)", "note": "Its own record lists a doubt.", "r²SCAN+rVV10": 2.82, "HSE06-D3(BJ)": 2.77, "rev-vdW-DF2": 2.46, "RPBE": 2.37, "ωB97M-V on a cluster": 2.72}], "agreement": {"margin": 0.03, "all methods but RPBE and ωB97M-V on a cluster": {"on_each_member's_sign": {"agree": 3, "disagree": 0}, "on_each_pair's_order": {"agree": 0, "disagree": 0, "too_close_to_tell": 3}}, "all methods": {"on_each_member's_sign": {"agree": 3, "disagree": 0}, "on_each_pair's_order": {"agree": 0, "disagree": 3}}, "HSE06-D3(BJ) against r²SCAN+rVV10": {"on_each_member's_sign": {"agree": 3, "disagree": 0}, "on_each_pair's_order": {"agree": 1, "disagree": 0, "too_close_to_tell": 2}, "mean_difference": 0.0867, "mean_absolute_difference_as_percent_of_the_mean_size": 4.5, "mean_absolute_difference_in_changes_between_members_as_percent_of_their_mean_size": 88.0}, "rev-vdW-DF2 against r²SCAN+rVV10": {"on_each_member's_sign": {"agree": 3, "disagree": 0}, "on_each_pair's_order": {"agree": 2, "disagree": 0, "too_close_to_tell": 1}, "mean_difference": -0.317, "mean_absolute_difference_as_percent_of_the_mean_size": 11.8, "mean_absolute_difference_in_changes_between_members_as_percent_of_their_mean_size": 36.0}, "RPBE against r²SCAN+rVV10": {"on_each_member's_sign": {"agree": 3, "disagree": 0}, "on_each_pair's_order": {"agree": 0, "disagree": 3}, "mean_difference": -0.183, "mean_absolute_difference_as_percent_of_the_mean_size": 8.1, "mean_absolute_difference_in_changes_between_members_as_percent_of_their_mean_size": 200.0}, "ωB97M-V on a cluster against r²SCAN+rVV10": {"on_each_member's_sign": {"agree": 3, "disagree": 0}, "on_each_pair's_order": {"agree": 1, "disagree": 0, "too_close_to_tell": 2}, "mean_difference": 0.0467, "mean_absolute_difference_as_percent_of_the_mean_size": 4.2, "mean_absolute_difference_in_changes_between_members_as_percent_of_their_mean_size": 92.0}}}, {"quantity": "the saddle's energy from the gas, in eV", "methods_and_checks": ["Plane-wave PAW DFT on slabs in VASP 6.6.1, with no zero-point terms. A learned potential proposed the structures, r²SCAN+rVV10 converged them, and any other method is a single point on those. For five abstractions of H from silanes and germane by H or Br atoms in the gas, whose measured activation energies are 0.03 to 0.22 eV, r²SCAN+rVV10 and HSE06-D3(BJ) gave no barrier, and CCSD(T) on r²SCAN+rVV10's paths was 67% too low, so all missed our mark. The highest step of one atom's removal didn't predict the measured activation energies of eight whole etches of Si and SiO₂, and missed our mark. Three of those, all by halogens or their atoms, had a stage for which no path to a stable product was found, and the other five were off by 0.8 eV on average (about 80%). These checks, and any counts of repeated searches, are from calculations in our DFT code, another code. The quickest 26 of 28 steps that were searched afresh in both codes had the same sort of outcome, though in one a search found only a part of the path. Their r²SCAN+rVV10 barriers and other energies differed by a mean 0.018 eV (under 2%), and by at most 0.05 eV but for two reaction energies (0.13 and 0.28 eV), whose searches probably found different products. The other 2 weren't compared. RPBE has no dispersion term, so can put a state that dispersion binds, as it does a large adsorbed molecule, far too high. The methods' agreement is therefore also counted without it. A value “on a cluster” is a hybrid's on the slab, corrected to the named method on a cluster that is cut from it, and so isn't independent of that hybrid's."], "members": [{"member": "0, (*O)₃SiF, bond to *O (a back bond)", "note": "Its own record lists a doubt.", "r²SCAN+rVV10": 2.36, "HSE06-D3(BJ)": 2.61, "rev-vdW-DF2": 2.15, "RPBE": 2.62, "ωB97M-V on a cluster": 2.55}, {"member": "1, (*O)₂SiF₂, bond to *O (a back bond)", "note": "Its own record lists a doubt.", "r²SCAN+rVV10": 2.44, "HSE06-D3(BJ)": 2.65, "rev-vdW-DF2": 2.16, "RPBE": 2.49, "ωB97M-V on a cluster": 2.6}, {"member": "2, (*O)SiF₃, bond to *O (a back bond)", "note": "Its own record lists a doubt.", "r²SCAN+rVV10": 2.36, "HSE06-D3(BJ)": 2.63, "rev-vdW-DF2": 2.06, "RPBE": 2.37, "ωB97M-V on a cluster": 2.55}], "agreement": {"margin": 0.03, "all methods but RPBE and ωB97M-V on a cluster": {"on_each_member's_sign": {"agree": 3, "disagree": 0}, "on_each_pair's_order": {"agree": 0, "disagree": 0, "too_close_to_tell": 3}}, "all methods": {"on_each_member's_sign": {"agree": 3, "disagree": 0}, "on_each_pair's_order": {"agree": 0, "disagree": 1, "too_close_to_tell": 2}}, "HSE06-D3(BJ) against r²SCAN+rVV10": {"on_each_member's_sign": {"agree": 3, "disagree": 0}, "on_each_pair's_order": {"agree": 1, "disagree": 0, "too_close_to_tell": 2}, "mean_difference": 0.243, "mean_absolute_difference_as_percent_of_the_mean_size": 10.2, "mean_absolute_difference_in_changes_between_members_as_percent_of_their_mean_size": 75.0}, "rev-vdW-DF2 against r²SCAN+rVV10": {"on_each_member's_sign": {"agree": 3, "disagree": 0}, "on_each_pair's_order": {"agree": 1, "disagree": 0, "too_close_to_tell": 2}, "mean_difference": -0.263, "mean_absolute_difference_as_percent_of_the_mean_size": 11.0, "mean_absolute_difference_in_changes_between_members_as_percent_of_their_mean_size": 112.5}, "RPBE against r²SCAN+rVV10": {"on_each_member's_sign": {"agree": 3, "disagree": 0}, "on_each_pair's_order": {"agree": 1, "disagree": 1, "too_close_to_tell": 1}, "mean_difference": 0.107, "mean_absolute_difference_as_percent_of_the_mean_size": 4.5, "mean_absolute_difference_in_changes_between_members_as_percent_of_their_mean_size": 312.5}, "ωB97M-V on a cluster against r²SCAN+rVV10": {"on_each_member's_sign": {"agree": 3, "disagree": 0}, "on_each_pair's_order": {"agree": 2, "disagree": 0, "too_close_to_tell": 1}, "mean_difference": 0.18, "mean_absolute_difference_as_percent_of_the_mean_size": 7.5, "mean_absolute_difference_in_changes_between_members_as_percent_of_their_mean_size": 37.5}}}, {"quantity": "the adsorption energy, in eV", "methods_and_checks": ["Plane-wave PAW DFT on slabs in VASP 6.6.1, with no zero-point terms. A learned potential proposed the structures, r²SCAN+rVV10 converged them, and any other method is a single point on those. For five abstractions of H from silanes and germane by H or Br atoms in the gas, whose measured activation energies are 0.03 to 0.22 eV, r²SCAN+rVV10 and HSE06-D3(BJ) gave no barrier, and CCSD(T) on r²SCAN+rVV10's paths was 67% too low, so all missed our mark. The highest step of one atom's removal didn't predict the measured activation energies of eight whole etches of Si and SiO₂, and missed our mark. Three of those, all by halogens or their atoms, had a stage for which no path to a stable product was found, and the other five were off by 0.8 eV on average (about 80%). These checks, and any counts of repeated searches, are from calculations in our DFT code, another code. The quickest 26 of 28 steps that were searched afresh in both codes had the same sort of outcome, though in one a search found only a part of the path. Their r²SCAN+rVV10 barriers and other energies differed by a mean 0.018 eV (under 2%), and by at most 0.05 eV but for two reaction energies (0.13 and 0.28 eV), whose searches probably found different products. The other 2 weren't compared. RPBE has no dispersion term, so can put a state that dispersion binds, as it does a large adsorbed molecule, far too high. The methods' agreement is therefore also counted without it. A value “on a cluster” is a hybrid's on the slab, corrected to the named method on a cluster that is cut from it, and so isn't independent of that hybrid's."], "members": [{"member": "0, (*O)₃SiF, bond to *O (a back bond)", "note": "Its own record lists a doubt.", "r²SCAN+rVV10": -0.2, "HSE06-D3(BJ)": -0.13, "rev-vdW-DF2": -0.15, "RPBE": 0.17, "ωB97M-V on a cluster": -0.15}, {"member": "1, (*O)₂SiF₂, bond to *O (a back bond)", "note": "Its own record lists a doubt.", "r²SCAN+rVV10": -0.21, "HSE06-D3(BJ)": -0.14, "rev-vdW-DF2": -0.16, "RPBE": 0.13, "ωB97M-V on a cluster": -0.16}, {"member": "2, (*O)SiF₃, bond to *O (a back bond)", "note": "Its own record lists a doubt.", "r²SCAN+rVV10": -0.18, "HSE06-D3(BJ)": -0.1, "rev-vdW-DF2": -0.1, "RPBE": 0.15, "ωB97M-V on a cluster": -0.11}], "agreement": {"margin": 0.03, "all methods but RPBE and ωB97M-V on a cluster": {"on_each_member's_sign": {"agree": 3, "disagree": 0}, "on_each_pair's_order": {"agree": 0, "disagree": 0, "too_close_to_tell": 3}}, "all methods": {"on_each_member's_sign": {"agree": 0, "disagree": 3}, "on_each_pair's_order": {"agree": 0, "disagree": 0, "too_close_to_tell": 3}}, "HSE06-D3(BJ) against r²SCAN+rVV10": {"on_each_member's_sign": {"agree": 3, "disagree": 0}, "on_each_pair's_order": {"agree": 0, "disagree": 0, "too_close_to_tell": 3}, "mean_difference": 0.0733, "mean_absolute_difference_as_percent_of_the_mean_size": 37.3, "mean_absolute_difference_in_changes_between_members_as_percent_of_their_mean_size": null}, "rev-vdW-DF2 against r²SCAN+rVV10": {"on_each_member's_sign": {"agree": 3, "disagree": 0}, "on_each_pair's_order": {"agree": 0, "disagree": 0, "too_close_to_tell": 3}, "mean_difference": 0.06, "mean_absolute_difference_as_percent_of_the_mean_size": 30.5, "mean_absolute_difference_in_changes_between_members_as_percent_of_their_mean_size": null}, "RPBE against r²SCAN+rVV10": {"on_each_member's_sign": {"agree": 0, "disagree": 3}, "on_each_pair's_order": {"agree": 0, "disagree": 0, "too_close_to_tell": 3}, "mean_difference": 0.347, "mean_absolute_difference_as_percent_of_the_mean_size": 176.3, "mean_absolute_difference_in_changes_between_members_as_percent_of_their_mean_size": null}, "ωB97M-V on a cluster against r²SCAN+rVV10": {"on_each_member's_sign": {"agree": 3, "disagree": 0}, "on_each_pair's_order": {"agree": 0, "disagree": 0, "too_close_to_tell": 3}, "mean_difference": 0.0567, "mean_absolute_difference_as_percent_of_the_mean_size": 28.8, "mean_absolute_difference_in_changes_between_members_as_percent_of_their_mean_size": null}}}, {"quantity": "the reaction energy, in eV", "methods_and_checks": ["Plane-wave PAW DFT on slabs in VASP 6.6.1, with no zero-point terms. A learned potential proposed the structures, r²SCAN+rVV10 converged them, and any other method is a single point on those. For five abstractions of H from silanes and germane by H or Br atoms in the gas, whose measured activation energies are 0.03 to 0.22 eV, r²SCAN+rVV10 and HSE06-D3(BJ) gave no barrier, and CCSD(T) on r²SCAN+rVV10's paths was 67% too low, so all missed our mark. The highest step of one atom's removal didn't predict the measured activation energies of eight whole etches of Si and SiO₂, and missed our mark. Three of those, all by halogens or their atoms, had a stage for which no path to a stable product was found, and the other five were off by 0.8 eV on average (about 80%). These checks, and any counts of repeated searches, are from calculations in our DFT code, another code. The quickest 26 of 28 steps that were searched afresh in both codes had the same sort of outcome, though in one a search found only a part of the path. Their r²SCAN+rVV10 barriers and other energies differed by a mean 0.018 eV (under 2%), and by at most 0.05 eV but for two reaction energies (0.13 and 0.28 eV), whose searches probably found different products. The other 2 weren't compared. RPBE has no dispersion term, so can put a state that dispersion binds, as it does a large adsorbed molecule, far too high. The methods' agreement is therefore also counted without it. A value “on a cluster” is a hybrid's on the slab, corrected to the named method on a cluster that is cut from it, and so isn't independent of that hybrid's."], "members": [{"member": "0, (*O)₃SiF, bond to *O (a back bond)", "note": "Its own record lists a doubt.", "r²SCAN+rVV10": 2.21, "HSE06-D3(BJ)": 2.33, "rev-vdW-DF2": 2.12, "RPBE": 2.47, "ωB97M-V on a cluster": 2.23}, {"member": "1, (*O)₂SiF₂, bond to *O (a back bond)", "note": "Its own record lists a doubt.", "r²SCAN+rVV10": 2.18, "HSE06-D3(BJ)": 2.27, "rev-vdW-DF2": 2.05, "RPBE": 2.21, "ωB97M-V on a cluster": 2.19}, {"member": "2, (*O)SiF₃, bond to *O (a back bond)", "note": "Its own record lists a doubt.", "r²SCAN+rVV10": 2.65, "HSE06-D3(BJ)": 2.67, "rev-vdW-DF2": 2.35, "RPBE": 1.91, "ωB97M-V on a cluster": 2.61}], "agreement": {"margin": 0.03, "all methods but RPBE and ωB97M-V on a cluster": {"on_each_member's_sign": {"agree": 3, "disagree": 0}, "on_each_pair's_order": {"agree": 2, "disagree": 0, "too_close_to_tell": 1}}, "all methods": {"on_each_member's_sign": {"agree": 3, "disagree": 0}, "on_each_pair's_order": {"agree": 0, "disagree": 2, "too_close_to_tell": 1}}, "HSE06-D3(BJ) against r²SCAN+rVV10": {"on_each_member's_sign": {"agree": 3, "disagree": 0}, "on_each_pair's_order": {"agree": 2, "disagree": 0, "too_close_to_tell": 1}, "mean_difference": 0.0767, "mean_absolute_difference_as_percent_of_the_mean_size": 3.3, "mean_absolute_difference_in_changes_between_members_as_percent_of_their_mean_size": 21.3}, "rev-vdW-DF2 against r²SCAN+rVV10": {"on_each_member's_sign": {"agree": 3, "disagree": 0}, "on_each_pair's_order": {"agree": 2, "disagree": 0, "too_close_to_tell": 1}, "mean_difference": -0.173, "mean_absolute_difference_as_percent_of_the_mean_size": 7.4, "mean_absolute_difference_in_changes_between_members_as_percent_of_their_mean_size": 44.7}, "RPBE against r²SCAN+rVV10": {"on_each_member's_sign": {"agree": 3, "disagree": 0}, "on_each_pair's_order": {"agree": 0, "disagree": 2, "too_close_to_tell": 1}, "mean_difference": -0.15, "mean_absolute_difference_as_percent_of_the_mean_size": 14.6, "mean_absolute_difference_in_changes_between_members_as_percent_of_their_mean_size": 212.8}, "ωB97M-V on a cluster against r²SCAN+rVV10": {"on_each_member's_sign": {"agree": 3, "disagree": 0}, "on_each_pair's_order": {"agree": 2, "disagree": 0, "too_close_to_tell": 1}, "mean_difference": -0.00333, "mean_absolute_difference_as_percent_of_the_mean_size": 1.0, "mean_absolute_difference_in_changes_between_members_as_percent_of_their_mean_size": 12.8}}}]}